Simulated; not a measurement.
{"formula": "YTa2Fe3", "space_group": "P4/mmm", "property": "orbital make-up of the electronic states", "method": {"name": "r²SCAN, with Löwdin's projections of the states", "program": "our DFT code", "known_error": "In our tests on 61 crystals, our DFT code and VASP agreed within 0.05 eV on a centre and 1 point on a share nine times in ten, but another choice of orbitals often changes a share by 10 to 60% of itself, and typically moves a centre by 0.1 eV, or by 0.3 for an early metal's d and 0.7 for a metal's p."}, "notes": ["Our DFT code projects the states on free atoms' orbitals, made orthogonal by Löwdin's method, and our own script averages over energy, so counts and shares are approximate.", "A shell's centre is the mean energy of the middle 80% of its filled states, over all its element's atoms, and its marks are the means around their 10% and 90% points. Its count includes its share of the bonds, so a formally empty shell has one too.", "Energies are from the Fermi level, and states are counted down to −12 eV, or −17 for Y 4d and Ta 5d. A shell may have gaps between its marks, so its centre is a mean and needn't be a level. Weight in a distant band can pull a mark far out, and the centre too.", "Densities of states are of both spins, and are converged to about 5%, except beside narrow peaks and in dips. Those at the Fermi level are averaged over about 0.1 eV, so beside a steep edge they take in its tail.", "The rest of the states lies in shells that aren't named, such as most elements' outer s, or in no orbital, as between the atoms. Most metals' empty p shells aren't projected on, so their neighbours' counts and shares take in part of that weight.", "The d shell of Y is wide enough to take in part of the neighbours' states, so its weight in the filled states and at the Fermi level can be too high.", "These states are calculated without spin–orbit coupling, which would split Ta 5d.", "The remaining notes are on the crystal's structure and ground state.", "r²SCAN puts the magnetic metals Cr, Fe and Co too low in energy beside many of their compounds, so one that has been made can seem unstable, most of all where that element is among its competing phases.", "r²SCAN can give a metal moments that are too large, or that the real one lacks, and can choose the wrong order."], "caution": "The crystal's structure or ground state is in some doubt; see the notes after the results.", "values": {"filled_shells": {"Y 4d": {"electrons_per_atom": 2.3, "centre_eV": -1.67, "lower_mark_eV": -3.7, "upper_mark_eV": -0.4}, "Ta 5d": {"electrons_per_atom": 4.1, "centre_eV": -2.59, "lower_mark_eV": -4.3, "upper_mark_eV": -0.9}, "Fe 3d": {"electrons_per_atom": 6.9, "centre_eV": -1.71, "lower_mark_eV": -3.4, "upper_mark_eV": -0.4}}, "states_at_the_fermi_level_per_eV_per_atom": 0.43, "mean_states_per_eV_per_atom_in_ranges_from_the_fermi_level": {"−1.5 to 0 eV": 1.44, "−0.3 to 0 eV": 0.87, "0 to 0.3 eV": 0.42, "0 to 1.5 eV": 0.66}, "shares_at_the_fermi_level_percent": {"Fe 3d": 45, "Ta 5d": 18, "Y 4d": 15, "the rest": 21}, "states_at_the_fermi_level_per_eV_per_atom_of_its_element": {"Y 4d": 0.39, "Ta 5d": 0.23, "Fe 3d": 0.38}}, "structure": {"cell": {"a": 3.106, "c": 9.802}, "sites": [["Y", "1a", 0, 0, 0], ["Ta", "2g", 0, 0, 0.3425], ["Fe", "1d", 0.5, 0.5, 0.5], ["Fe", "2h", 0.5, 0.5, 0.2091]], "relaxed_in": "r²SCAN", "starting_structure": "a guess, made by putting other elements into a known structure and scaling its cell"}, "ground_state": {"method": "r²SCAN", "program": "our DFT code", "energy_above_hull_meV_per_atom": 140, "magnetic_order": "ferrimagnetic", "kind_of_order_is_decided_in_this_method": false}, "notes_on_the_results": {"notes": ["Within 1.5 eV of the Fermi level the density of states, per eV and atom and averaged over about 0.1 eV, is highest (1.68) at the lower end of that range. Within 1.5 eV of the Fermi level it is lowest (0.41) at +0.15 eV.", "The remaining notes are on the crystal's structure and ground state.", "The magnetic order is undecided, since the lowest states are too close to rank with confidence."]}, "run_times": {"this_property": ["Our DFT code, r²SCAN single point with density of states (6 atoms, 484 k-points, 3,087-point k-mesh for the density of states, spin-polarised): 29 s on 16 vCPUs (AMD EPYC)."]}}